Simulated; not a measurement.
{"formula": "K2SiO3", "space_group": "P2_1/c", "property": "relaxed structure and ground state", "method": {"name": "rVV10", "program": "VASP 6.6.1", "in_general": "The crystal is relaxed with density functional theory in VASP, a plane-wave PAW code, using rVV10, a nonlocal van der Waals functional, with spin. DFT starts from a learned potential's guess (PET-MAD or PET-OMat) where that lies near the starting structure, and from the starting structure too where the guess goes far. A few collinear magnetic orders are tried wherever a moment survives, and the relaxation keeps the starting symmetry unless such an order lowers it. All this is at 0 K, for perfectly ordered crystals, without zero-point energy, spin–orbit coupling or a Hubbard U. VASP gives the energies, forces and stresses, and our own optimiser moves the atoms and the cell, with the stress corrected for the finite cutoff."}, "structure": {"cell": {"a": 6.278, "b": 12.772, "c": 15.798, "beta": 107.46}, "sites": [["K", "4e", 0.0262, 0.1176, 0.4189], ["K", "4e", 0.1129, 0.1148, 0.86], ["K", "4e", 0.113, 0.6978, 0.3006], ["K", "4e", 0.2717, 0.5855, 0.5284], ["K", "4e", 0.3422, 0.5029, 0.7795], ["K", "4e", 0.4183, 0.6405, 0.9971], ["Si", "4e", 0.1737, 0.1154, 0.6359], ["Si", "4e", 0.2735, 0.1522, 0.1013], ["Si", "4e", 0.4736, 0.2476, 0.2873], ["O", "4e", 0.0627, 0.5813, 0.8512], ["O", "4e", 0.0995, 0.063, 0.1135], ["O", "4e", 0.1296, 0.2331, 0.5829], ["O", "4e", 0.2695, 0.7297, 0.6561], ["O", "4e", 0.2872, 0.0365, 0.5814], ["O", "4e", 0.3092, 0.197, 0.3383], ["O", "4e", 0.3547, 0.1395, 0.738], ["O", "4e", 0.3948, 0.131, 0.0264], ["O", "4e", 0.4745, 0.1706, 0.1998]], "relaxed_in": "rVV10", "starting_structure": "a measured one from the Crystallography Open Database", "before_relaxation": {"space_group": "P2_1/c", "cell": {"a": 6.27, "b": 12.808, "c": 15.788, "beta": 107.47}, "sites": [["K", "4e", 0.0203, 0.1136, 0.4194], ["K", "4e", 0.1092, 0.1185, 0.8619], ["K", "4e", 0.1189, 0.6938, 0.3005], ["K", "4e", 0.2738, 0.5856, 0.5283], ["K", "4e", 0.3442, 0.5062, 0.7802], ["K", "4e", 0.4253, 0.645, 0.9961], ["Si", "4e", 0.1718, 0.1206, 0.6372], ["Si", "4e", 0.2729, 0.1506, 0.1034], ["Si", "4e", 0.467, 0.245, 0.2875], ["O", "4e", 0.0604, 0.5869, 0.8501], ["O", "4e", 0.1018, 0.0627, 0.1131], ["O", "4e", 0.1327, 0.2363, 0.5846], ["O", "4e", 0.28, 0.7324, 0.655], ["O", "4e", 0.2825, 0.0426, 0.5838], ["O", "4e", 0.3049, 0.1966, 0.3375], ["O", "4e", 0.3492, 0.1441, 0.7373], ["O", "4e", 0.3991, 0.1306, 0.0325], ["O", "4e", 0.4681, 0.1689, 0.2026]]}}, "values": {"volume_Å3_per_atom": 16.78, "density_g_per_cm3": 2.54, "formation_energy_eV_per_atom": -2.463, "band_gap_eV": 3.6, "least_direct_gap_eV": 3.61, "magnetic_order": "none"}, "measured": ["Measured at an unlisted temperature: a = 6.270 Å, b = 12.808 Å, c = 15.788 Å and β = 107.47° (Revue de Chimie Minerale 18, 593, 1981; COD 1530995). The relaxed volume is 0.1% smaller. In the measured cell, the relaxed fractional coordinates put every atom within 0.10 Å of its measured place."], "notes_on_the_results": {"notes": ["Relaxed K₂SiO₃: space group P2_1/c, 72 atoms in the primitive cell, 16.78 Å³ per atom, 2.54 g/cm³", "Neighbours: K1 has 6 O at 2.68 to 2.88 Å. K2 has 6 O (5 at 2.70 to 2.81 and 1 at 3.21 Å). K3 has 6 O at 2.61 to 2.97 Å [2 more O at 3.50 to 3.56 Å]. K4 has 5 O at 2.56 to 2.87 Å [1 more O at 3.49 Å]. K5 has 6 O at 2.56 to 2.80 Å [1 more O at 3.44 Å]. K6 has 7 O at 2.75 to 3.50 Å and 2 K at 3.35 and 3.44 Å [1 more O at 3.63 Å]. Si1, Si2 and Si3 have 4 O at 1.61 to 1.70 Å [SiO₄ tetrahedron, angles 103 to 118°]. O1 and O6 have 1 Si at 1.62 Å and 5 K at 2.56 to 3.21 Å. O2 and O5 have 1 Si at 1.62 to 1.63 Å and 5 K at 2.71 to 2.87 Å. O3 has 2 Si at 1.70 Å (133° apart) and 4 K (2 at 2.86 to 2.88 and 2 at 3.49 to 3.50 Å). O4 has 1 Si at 1.62 Å and 6 K (4 at 2.71 to 2.89 and 2 at 3.37 to 3.44 Å). O7 and O9 have 2 Si at 1.70 Å (130 to 132° apart) and 2 K at 2.61 to 2.81 Å. O8 has 1 Si at 1.61 Å and 4 K at 2.56 to 3.21 Å. The shortest Si–Si distance is 3.08 Å and K–Si 3.24 Å.", "Formation energy: −2.463 eV per atom, from bcc K (space group Im-3m), Si (space group Fd-3m) and O₂ molecules.", "Magnetism: no moments survive from a start with parallel spins.", "Band gap (rVV10): 3.60 eV, indirect, from the zone-boundary point k = (0, 0.5, 0.5) to Γ. The least direct gap is 3.61 eV, at Γ. Here k is in the reciprocal axes of the conventional cell."]}, "run_times": {"this_calculation": ["The learned potential PET-MAD, first guess at the structure, which DFT may not use (72 atoms): 20 s on 4 vCPUs (AMD EPYC).", "VASP, rVV10 single point, 2 runs (72 atoms): 8.7 min (4 k-points, spin-polarised, light settings) and 17 min (20 k-points) on 32 vCPUs.", "The learned potential PET-OMat, finite-difference Hessian to precondition DFT's relaxation (72 atoms): 19 s on 4 vCPUs (Intel Xeon).", "VASP, rVV10 relaxation (72 atoms, 4 k-points, 5 steps): 36 min on 32 vCPUs (Intel Xeon).", "VASP, rVV10 single point with band energies (72 atoms, 8 k-points, bands at 62 k-points): 2.2 h on 32 vCPUs (Intel Xeon).", "Together these used 103 vCPU-hours."]}}